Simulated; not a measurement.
{"material": "amorphous SiO₂/largely crystalline HfO₂ with an oxide layer of 75% Be and 25% Mg", "family": "dipole layers between amorphous silica and largely crystalline hafnia", "design": {"dopant": "Be", "codopant": "Mg", "share": 25}, "added_cations_1e14_per_cm2": {"Be": 5.44, "Mg": 1.81}, "method": "Learned potentials made this structure. NEP89 quenched the two films, and PET-MAD relaxed them, and then, with every mass set to 25 u, melted the middle of the stack at 5000 K, held it at 3200 K for 4.5 ps, cooled it to 1400 K in 9 ps and then to 100 K, and relaxed it. r²SCAN at 500 eV (PAW, Γ point, dipole correction) then relaxed it for up to 12 steps, towards 0.12 eV/Å. Atoms tagged 0 stayed where the potentials put them, and those tagged 2 moved as one body. The undoped stacks' and crystalline oxides' values were calculated beforehand in the DFT code, with the same PAW files. A threshold shift is the vacuum step of a blank, which is the same stack with a layer of HfO₂, less this stack's.", "check_against_measurements": "This method missed its check: for six elements, differences between mean shifts were 0.32 V off, where 0.25 was allowed and predicting no change gives 0.44. That supports a large change's direction, and not its size. The other quantities are unchecked. No measured shift was compared for Be.", "limits": "There is no silicon channel, gate metal or fixed charge, and the layer was put at the interface by hand. The potentials have no explicit long-range electrostatics. PET-MAD's energies favour large dipoles more than r²SCAN's do, so it probably exaggerates differences between layers. The slab's free faces can set its gap. The melt's height is fixed by an assumed volume for each oxide, which the added thickness mostly repeats.", "note": "This is one small glass. Its step scatters from glass to glass by 0.6 to 1.2 V, depending on the layer, so only the mean of many is a prediction. A state's shares are as the DFT code divides it among the atoms, and another division would give other shares.", "zero_of_the_shifts": "The blank only adds HfO₂ to HfO₂, which should shift nothing, yet its vacuum step lies 0.26 ± 0.05 V from that of the stack with no layer, for an unknown cause. So the zero of these shifts is unsure by about that much, and those from the blank were mostly more negative than the measured ones.", "threshold_shift_of_all_cells_V": {"mean": 0.016, "standard_error": 0.08, "cells": 127, "mean_from_the_stack_with_no_layer": 0.277}, "r2SCAN": {"vacuum_step_hafnia_less_silica_eV": -2.439, "slab_gap_eV": 2.691, "highest_filled_state_shares": {"O": 0.95, "Si": 0.02, "Hf": 0.0, "Be": 0.02, "Mg": 0.01}, "lowest_empty_state_shares": {"O": 0.39, "Si": 0.0, "Hf": 0.61, "Be": 0.0, "Mg": 0.0}, "threshold_shift_V": 0.855, "largest_force_left_eV_per_angstrom": 0.096, "dopants": {"Be": {"effective_coordination_number": 3.01, "oxygen_bond_angstrom": 1.555, "share_of_its_oxygens_on_Si": 0.53, "share_of_its_oxygens_on_Hf": 0.53}, "Mg": {"effective_coordination_number": 4.07, "oxygen_bond_angstrom": 2.054, "share_of_its_oxygens_on_Si": 0.56, "share_of_its_oxygens_on_Hf": 0.44}}, "Si_O_Si_bridges": 41, "oxygens_on_one_Si": 14, "O_O_bonds": 0}, "structure_from_the_learned_potentials": {"cell_angstrom": [10.5, 10.5, 28.0], "elements": "O O Si O O O O Si O O O Si O O O Si O Si Si O O O O O O O Si O Si Si O O O Si O O Si O Si O Si O O O O Si O O Si O Si O O O O Si O O Si O O Si Si O O Si Si O Si Si O O O Hf O Hf O Hf Hf Hf Hf Hf O O O O O Hf O O O O O O O Hf O Hf O Hf O Hf O O Hf O Hf O Hf O O O Hf O O O O Hf O O O O O Hf O Hf Hf O O O Hf O Hf O O O O Hf O Hf O O O O Be O Be Mg O O Be Be O O Be O O O Mg Be", "tags": "0111011001111001111101001101100101010000011001100000110001111011000011011112221212222212111212112221222111221211112221221212112112111111222221211111111111111111", "positions_angstrom": [[8.967, 6.445, 8.406], [2.921, 9.397, 15.224], [2.305, 4.5, 12.086], [5.066, 6.607, 10.044], [9.405, 0.626, 8.292], [7.496, 5.207, 11.953], [9.484, 4.772, 10.566], [9.169, 3.607, 6.537], [5.308, 5.463, 5.578], [5.672, 2.687, 13.486], [8.357, 7.398, 13.203], [7.486, 6.813, 11.989], [3.267, 5.864, 11.795], [7.286, 8.563, 8.169], [1.901, 3.538, 7.819], [1.42, 9.564, 15.852], [3.675, 8.221, 13.077], [2.05, 4.382, 9.19], [9.772, 10.331, 9.677], [2.87, 9.575, 10.0], [4.008, 9.13, 7.658], [3.656, 4.658, 9.253], [6.119, 5.39, 8.011], [0.86, 5.498, 9.079], [5.275, 9.68, 11.406], [7.953, 0.532, 13.301], [3.455, 10.267, 8.654], [8.586, 2.607, 11.699], [1.708, 9.704, 11.202], [6.698, 5.622, 6.459], [3.082, 10.198, 5.497], [0.662, 0.202, 10.387], [2.336, 0.606, 7.83], [7.922, 1.143, 11.758], [7.866, 4.524, 6.112], [1.241, 5.262, 12.986], [9.377, 0.523, 6.665], [7.292, 7.122, 6.103], [1.704, 3.716, 6.216], [3.676, 7.601, 5.363], [1.979, 0.696, 6.235], [1.061, 8.282, 11.536], [7.807, 7.476, 10.559], [3.804, 6.419, 7.543], [4.608, 0.813, 9.177], [4.594, 2.989, 12.346], [6.528, 1.388, 10.993], [8.884, 2.026, 6.213], [8.414, 7.812, 9.08], [9.402, 3.874, 8.122], [4.685, 5.792, 8.734], [0.396, 0.261, 6.088], [1.835, 3.794, 10.707], [3.192, 3.525, 12.996], [2.661, 4.949, 5.653], [9.754, 5.168, 9.027], [0.123, 4.007, 5.855], [9.411, 4.324, 13.366], [5.446, 1.748, 14.799], [5.191, 4.282, 11.522], [8.66, 0.072, 10.815], [7.172, 8.71, 6.536], [8.78, 4.19, 11.92], [4.133, 1.71, 11.506], [8.358, 9.813, 6.167], [4.127, 9.036, 6.042], [3.829, 6.07, 5.96], [2.122, 2.226, 5.659], [4.866, 5.855, 11.467], [5.115, 0.641, 10.753], [5.762, 9.239, 5.87], [9.693, 8.769, 9.233], [7.163, 4.552, 19.005], [7.042, 3.229, 17.328], [7.445, 1.694, 18.578], [3.773, 9.479, 21.102], [0.272, 5.598, 22.582], [2.02, 1.643, 22.206], [3.902, 8.677, 17.094], [7.269, 4.235, 21.112], [5.461, 5.982, 18.48], [2.022, 6.895, 22.21], [9.011, 5.646, 20.631], [7.273, 8.043, 22.637], [9.009, 0.395, 20.619], [0.271, 8.041, 22.633], [3.664, 10.109, 18.706], [0.271, 4.232, 21.108], [7.294, 9.717, 18.929], [2.425, 5.368, 16.74], [2.124, 2.66, 17.737], [5.524, 8.365, 20.822], [4.098, 2.318, 15.518], [2.02, 5.644, 20.627], [0.116, 7.045, 18.546], [9.342, 7.704, 14.884], [7.269, 2.79, 22.635], [7.271, 9.481, 21.102], [9.018, 3.119, 20.819], [8.919, 5.821, 18.4], [9.02, 8.365, 20.818], [0.27, 9.48, 21.104], [7.266, 0.348, 22.577], [0.312, 4.55, 18.789], [7.259, 8.48, 17.165], [0.414, 9.765, 19.032], [9.017, 1.645, 22.205], [5.519, 3.119, 20.821], [1.83, 0.829, 18.572], [5.522, 5.647, 20.629], [5.444, 7.387, 16.873], [3.63, 7.272, 18.591], [0.083, 3.092, 17.164], [5.482, 0.195, 14.358], [3.772, 0.345, 22.575], [2.023, 3.116, 20.816], [0.271, 2.788, 22.628], [9.112, 0.427, 18.432], [5.518, 0.396, 20.617], [3.772, 8.04, 22.633], [9.36, 1.522, 16.621], [2.021, 8.366, 20.818], [7.265, 7.046, 18.691], [5.523, 6.894, 22.215], [5.576, 9.858, 17.009], [3.743, 3.573, 17.005], [5.519, 1.641, 22.205], [8.468, 6.861, 16.467], [5.556, 4.65, 16.934], [0.263, 0.348, 22.575], [5.674, 0.595, 18.567], [0.068, 1.793, 18.864], [1.955, 6.059, 18.578], [9.288, 9.17, 17.348], [0.095, 9.429, 14.908], [1.383, 0.456, 16.658], [7.268, 5.598, 22.593], [9.02, 6.896, 22.214], [3.768, 2.788, 22.635], [3.771, 4.232, 21.109], [2.018, 0.393, 20.622], [0.45, 6.554, 15.004], [3.771, 5.598, 22.584], [3.734, 4.679, 18.945], [0.177, 8.536, 18.008], [5.008, 2.353, 18.049], [6.903, 10.182, 14.169], [2.017, 7.177, 12.695], [8.839, 4.193, 17.127], [0.654, 4.039, 15.445], [4.855, 8.487, 12.201], [1.262, 5.45, 15.713], [5.802, 6.993, 12.299], [6.727, 2.063, 15.759], [3.114, 9.555, 13.57], [7.759, 9.307, 15.21], [2.255, 10.348, 12.598], [1.598, 8.446, 17.064], [9.118, 0.395, 15.008], [0.181, 4.68, 14.014]]}, "structure_after_r2SCAN": {"cell_angstrom": [10.5, 10.5, 28.0], "elements": "O O Si O O O O Si O O O Si O O O Si O Si Si O O O O O O O Si O Si Si O O O Si O O Si O Si O Si O O O O Si O O Si O Si O O O O Si O O Si O O Si Si O O Si Si O Si Si O O O Hf O Hf O Hf Hf Hf Hf Hf O O O O O Hf O O O O O O O Hf O Hf O Hf O Hf O O Hf O Hf O Hf O O O Hf O O O O Hf O O O O O Hf O Hf Hf O O O Hf O Hf O O O O Hf O Hf O O O O Be O Be Mg O O Be Be O O Be O O O Mg Be", "tags": "0111011001111001111101001101100101010000011001100000110001111011000011011112221212222212111212112221222111221211112221221212112112111111222221211111111111111111", "positions_angstrom": [[8.967, 6.445, 8.406], [2.798, 10.056, 15.102], [2.272, 4.774, 12.02], [4.976, 6.813, 9.928], [9.405, 0.626, 8.292], [7.642, 5.444, 12.274], [9.462, 5.009, 10.601], [9.169, 3.607, 6.537], [5.308, 5.463, 5.578], [5.718, 3.221, 13.413], [8.208, 7.867, 13.173], [7.443, 7.025, 12.036], [3.18, 6.169, 11.741], [7.286, 8.563, 8.169], [1.901, 3.538, 7.819], [1.3, 10.327, 15.719], [3.602, 8.505, 13.2], [2.054, 4.4, 9.174], [9.792, 10.368, 9.67], [2.872, 9.566, 9.997], [4.008, 9.13, 7.658], [3.662, 4.666, 9.274], [6.119, 5.39, 8.011], [0.86, 5.498, 9.079], [5.232, 9.946, 11.581], [7.83, 1.045, 13.168], [3.455, 10.267, 8.654], [8.442, 2.869, 11.352], [1.713, 9.886, 11.154], [6.698, 5.622, 6.459], [3.082, 10.198, 5.497], [0.713, 0.321, 10.244], [2.336, 0.606, 7.83], [7.92, 1.374, 11.562], [7.866, 4.524, 6.112], [1.174, 5.49, 12.935], [9.377, 0.523, 6.665], [7.292, 7.122, 6.103], [1.704, 3.716, 6.216], [3.676, 7.601, 5.363], [1.979, 0.696, 6.235], [0.979, 8.568, 11.671], [7.748, 7.49, 10.538], [3.804, 6.419, 7.543], [4.608, 0.813, 9.177], [4.645, 3.36, 12.237], [6.586, 1.433, 10.699], [8.884, 2.026, 6.213], [8.414, 7.812, 9.08], [9.402, 3.874, 8.122], [4.685, 5.792, 8.734], [0.396, 0.261, 6.088], [1.816, 3.913, 10.729], [3.24, 3.855, 12.906], [2.661, 4.949, 5.653], [9.754, 5.168, 9.027], [0.123, 4.007, 5.855], [9.556, 4.028, 13.287], [5.369, 2.414, 14.78], [5.236, 4.641, 11.402], [8.781, 0.208, 10.885], [7.172, 8.71, 6.536], [8.788, 4.324, 11.905], [4.282, 2.036, 11.437], [8.358, 9.813, 6.167], [4.127, 9.036, 6.042], [3.829, 6.07, 5.96], [2.122, 2.226, 5.659], [4.772, 6.176, 11.386], [5.116, 0.814, 10.735], [5.762, 9.239, 5.87], [9.67, 8.788, 9.308], [6.977, 5.488, 18.85], [6.865, 4.142, 17.198], [7.304, 2.643, 18.465], [3.609, 10.482, 20.95], [0.107, 6.601, 22.43], [1.856, 2.646, 22.053], [3.807, 9.562, 16.946], [7.104, 5.238, 20.96], [5.303, 6.886, 18.308], [1.857, 7.898, 22.058], [8.847, 6.649, 20.478], [7.109, 9.046, 22.484], [8.844, 1.398, 20.466], [0.106, 9.044, 22.48], [3.535, 11.029, 18.594], [0.106, 5.235, 20.955], [7.141, 10.666, 18.796], [2.257, 6.264, 16.567], [1.982, 3.54, 17.588], [5.359, 9.368, 20.669], [4.044, 3.104, 15.454], [1.856, 6.648, 20.474], [-0.062, 7.975, 18.484], [9.287, 8.472, 14.695], [7.104, 3.793, 22.482], [7.106, 10.484, 20.95], [8.853, 4.122, 20.666], [8.783, 6.737, 18.254], [8.856, 9.368, 20.666], [0.105, 10.483, 20.951], [7.101, 1.351, 22.424], [0.157, 5.489, 18.654], [7.149, 9.377, 17.036], [0.274, 10.699, 18.882], [8.852, 2.648, 22.052], [5.355, 4.122, 20.668], [1.714, 1.71, 18.402], [5.358, 6.65, 20.476], [5.318, 8.267, 16.71], [3.508, 8.197, 18.449], [-0.085, 3.984, 17.118], [5.372, 0.852, 14.366], [3.608, 1.348, 22.423], [1.858, 4.119, 20.663], [0.107, 3.792, 22.475], [8.956, 1.36, 18.299], [5.354, 1.399, 20.464], [3.607, 9.043, 22.48], [9.28, 2.37, 16.49], [1.857, 9.369, 20.666], [7.127, 7.956, 18.523], [5.358, 7.897, 22.062], [5.459, 10.73, 16.916], [3.59, 4.457, 16.845], [5.354, 2.644, 22.053], [8.503, 7.721, 16.36], [5.391, 5.549, 16.753], [0.098, 1.351, 22.423], [5.534, 1.537, 18.421], [-0.059, 2.696, 18.744], [1.803, 7.041, 18.387], [9.117, 10.085, 17.272], [-0.042, 10.255, 14.804], [1.387, 1.234, 16.499], [7.103, 6.602, 22.44], [8.855, 7.899, 22.062], [3.603, 3.791, 22.482], [3.607, 5.235, 20.957], [1.854, 1.396, 20.47], [0.522, 7.453, 14.686], [3.606, 6.601, 22.432], [3.566, 5.623, 18.772], [-0.004, 9.446, 17.908], [4.854, 3.311, 17.966], [6.759, 10.806, 14.054], [1.861, 7.468, 12.892], [8.673, 5.065, 17.008], [0.544, 4.836, 15.379], [4.794, 8.723, 12.315], [1.127, 6.282, 15.483], [5.738, 7.224, 12.263], [6.622, 2.758, 15.771], [3.055, 9.918, 13.484], [7.655, 9.986, 15.082], [2.318, 10.69, 12.43], [1.411, 9.242, 16.972], [8.98, 1.245, 14.852], [0.195, 4.752, 13.875]]}, "run_times": ["melt and quench of 2 cells with the learned potential PET-MAD, 64 runs (160 atoms): 1,995 to 9,053 s each on 4 vCPUs (AMD EPYC, Intel Xeon).", "r²SCAN relaxation, 128 runs (160 atoms): 138 to 1,126 s each on 16 vCPUs (AMD EPYC, Intel Xeon).", "HSE06 single point, 4 runs (160 atoms): 583 to 738 s each on 16 vCPUs (Intel Xeon)."]}